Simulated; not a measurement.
{"formula": "KCeTeBr2", "space_group": "Cmcm", "property": "band gap", "method": {"name": "HSE06, without phonons or spin–orbit coupling", "program": "dft", "known_error": "We have no test on such magnets, and in our tests on 44 magnetic insulators of 3d metals HSE06 missed the measured gap by 0.7 eV on average."}, "notes": ["Spin–orbit coupling, which is left out, splits a partly filled f shell, and may change this gap markedly.", "Coordinates of k are in the reciprocal axes of the conventional cell.", "The remaining notes are on the crystal's structure and ground state.", "r²SCAN leaves the 4f electron of trivalent Ce at the Fermi level, which can make an insulator a metal. A partly filled 4f shell has several states in r²SCAN, and a calculation can end in one that is up to 0.1 eV per atom above the lowest.", "r²SCAN+rVV10 can choose the wrong magnetic order, or give one to a crystal that really has none."], "structure": {"cell": {"a": 4.573, "b": 18.072, "c": 8.967}, "sites": [["K", "4c", 0, 0.2913, 0.25], ["Ce", "4a", 0, 0, 0], ["Te", "4c", 0, 0.5006, 0.25], ["Br", "8f", 0, 0.1592, 0.5051]], "relaxed_in": "r²SCAN+rVV10", "starting_structure": "a calculated one from the Alexandria database"}, "values": {"band_gap_eV": 1.78, "gap_type": "direct", "valence_top_at": "zone-boundary point k = (0, 1, 0)", "conduction_bottom_at": "zone-boundary point k = (0, 1, 0)", "least_direct_gap_eV": 1.78, "band_gap_with_spin_orbit_eV": null}, "ground_state": {"method": "r²SCAN+rVV10", "program": "dft", "energy_above_hull_meV_per_atom": 69, "band_gap_eV": 0.41, "band_gap_with_spin_orbit_eV": 0.36, "magnetic_order": "antiferromagnetic"}, "notes_on_the_results": {"notes": ["HSE06 with spin–orbit coupling isn't set up here for magnets. The change that the coupling makes in r²SCAN+rVV10 would leave a gap of 1.73 eV, but what it does to this partly filled shell there needn't hold in HSE06."]}, "run_times": {"this_property": ["HSE06 single point with band energies (10 atoms, 36 k-points, bands at 3 k-points, spin-polarised): 12 min on 16 vCPUs (Intel Xeon)."]}}